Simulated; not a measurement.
{"formula": "FeAl", "space_group": "P4/mmm", "property": "lattice thermal conductivity", "of": {"temperature_K": 600}, "method": {"name": "the phonons' Boltzmann equation with three-phonon, four-phonon and isotope scattering but none by electrons or spins, and wave-like tunnelling between branches, on forces from r²SCAN", "program": "The DFT code, phono3py 4.13 and FourPhonon 1.3, with our own scripts for the force constants", "known_error": "In our tests near 300 K, some in PBEsol, crystals that were too anharmonic for this method or had imaginary modes came out at 0.3 to 4 times the measured value."}, "notes": ["The supercells' electrons are smeared by 0.2 eV, which weakens any anomaly that comes from the Fermi surface.", "Wavevectors q are in the reciprocal axes of the conventional cell.", "The remaining notes are on the crystal's structure and ground state.", "A real form can lie above another if it is made at high pressure or temperature. DFT can also misrank two forms, as r²SCAN puts rutile above anatase, and hcp Co above bcc.", "r²SCAN puts the magnetic metals Cr, Fe and Co too low in energy beside many of their compounds, so one that has been made can seem unstable, most of all where that element is among its competing phases.", "r²SCAN can give a metal moments that are too large, or that the real one lacks, and can choose the wrong order."], "caution": "Some of these results are doubtful; see the notes after them.", "values": {"conductivity_W_per_m_K": null}, "structure": {"cell": {"a": 3.052, "c": 2.711}, "sites": [["Fe", "1a", 0, 0, 0], ["Al", "1d", 0.5, 0.5, 0.5]], "relaxed_in": "r²SCAN", "starting_structure": "a measured one from the Crystallography Open Database"}, "ground_state": {"method": "r²SCAN", "program": "dft", "energy_above_hull_meV_per_atom": 45, "magnetic_order": "antiferromagnetic"}, "notes_on_the_results": {"notes": ["The conductivity isn't settled, since at 600 K the calculated widths of its phonons are on average 12.5% of their frequencies, and we trust this perturbation theory only up to 8%. Without four-phonon scattering, whose calculated rates are unsure once they are so high, the mean width would be 6.1%. The fitted force constants give no imaginary phonon.", "The solution itself came to 4.75 W/(m K), as a mean over directions. That and the figures below may be far off, and count as no values. In our tests, crystals that were too anharmonic mostly came out at 0.4 to 0.9 times their measured conductivities, but CuI at 4 times. The force constants were fitted to the forces in 78 randomly displaced supercells, without the long-range forces of Born charges, which need a gap.", "By direction, the solution came to 4.48 W/(m K) in the plane of a and b, and 5.30 along c.", "The forces are those of its antiferromagnetic order at 0 K. Heat that the spins carry is left out, and so is their scattering of phonons. In r²SCAN the crystal has no gap, or one of under 0.1 eV. Heat that electrons carry, which is most of a good metal's, is left out, and so is their scattering of phonons. In our test, InAs, InSb and black phosphorus, whose calculated gaps are under 0.1 eV, came within 13% of their measured conductivities. Cu, TiC and θ-TaN came within 15% of the lattice's part in published calculations that have that scattering, but W was 4 times as high. Al was about 2 to 3.5 times as high as published even without it.", "The heat capacity is 3.18 MJ/(m³ K). In displacements as large as classical thermal motion's, the cubic forces are 19% of the harmonic ones. The strongest bonds set that figure, which says little of a loosely held atom. Over all the modes, most of which carry little heat, the phonons' widths are on average 12.5% of their frequencies, and would be 6.1% without four-phonon scattering. Four-phonon collisions make 19% of the scattering of those that carry the heat.", "Half of the heat is carried by phonons below 127 cm⁻¹, and nine tenths below 310, in a spectrum that reaches 400. Half is carried by free paths of over 4.1 nm, in modes that hold 3.7% of the heat capacity. Half is carried by phonons that are faster than 4.1 km/s, and half by those that live longer than 1.0 ps. These medians follow whichever modes still carry the heat, so more scattering can raise them.", "By frequency, in steps of 50 cm⁻¹ from zero, the shares of the heat are 15, 24, 20, 16, 7, 5 and 10%, with 3% above 350. By branch, counted from the lowest at each wavevector, they are 24, 31, 26, 6, 7 and 6%.", "These are the 8 modes with the largest shares of the heat on this mesh of 11,025 wavevectors, each with its number of equivalent wavevectors, its frequency, speed and lifetime, and their joint share: branch 2 at q = (1/21, 0, 0), ×4, 23 cm⁻¹, 4.4 km/s, 39 ps, 2.0%; branch 3 at q = (1/21, 1/21, 1/25), ×8, 62 cm⁻¹, 7.0 km/s, 6.7 ps, 1.3%; branch 3 at q = (1/21, 0, 1/25), ×8, 48 cm⁻¹, 6.8 km/s, 6.2 ps, 1.2%; branch 3 at q = (1/21, 1/21, 0), ×4, 49 cm⁻¹, 6.6 km/s, 12 ps, 1.2%; branch 3 at q = (2/21, 1/21, 0), ×8, 73 cm⁻¹, 6.5 km/s, 8.2 ps, 1.2%; branch 3 at q = (2/21, 1/21, 1/25), ×16, 84 cm⁻¹, 6.8 km/s, 3.7 ps, 1.1%; branch 3 at q = (1/21, 0, 0), ×4, 27 cm⁻¹, 5.1 km/s, 15 ps, 1.0%; branch 2 at q = (1/21, 0, 1/25), ×8, 35 cm⁻¹, 4.8 km/s, 9.3 ps, 1.0%. The modes nearest Γ also stand for the longer waves that the mesh misses, so their shares, and those of the lowest frequencies, depend on the mesh. The four-phonon rates are sampled at random, so the lifetime and share of a mode that is scattered mostly that way can be far off.", "It would be 38% higher without four-phonon scattering, the same with one isotope of each element, and 4% lower by relaxation times, which treat every collision as resisting the flow. Tunnelling between modes gives 6% of it, or 0.30 W/(m K), which is left out of the shares of the heat above. Tunnelling isn't calculated again for any figure in grains, with one isotope or without four-phonon scattering. Our own correction for the longest sound waves, which phono3py's mesh samples poorly, gives 5% of the conductivity. In grains of 100 nm, whose walls scatter every phonon, it is 4.22 W/(m K), or 89% as much.", "At 600 K its phonons are strongly damped. Heat then also shifts their frequencies, which is left out, and can change the value by a third or more.", "A separate calculation of its harmonic spectrum, by frozen waves, found no imaginary mode at its own wavevectors.", "The remaining notes are on the crystal's structure and ground state.", "The crystal's relaxation began in space group Pm-3m with 2 atoms in the primitive cell, and didn't keep that symmetry.", "Another structure of this formula, one built by analogy with a form of FeGa, in space group R-3m, lies 34 meV per atom below the crystal."]}, "run_times": {"this_property": ["Drawing of randomly displaced supercells: 1 s on 4 vCPUs (AMD EPYC).", "r²SCAN single point, 82 runs (spin-polarised): from 37 s (16 atoms, 75 k-points) to 6.4 min (32 atoms, 128 k-points) on 16 vCPUs, summing to 2.5 h.", "phono3py and FourPhonon, phonon Boltzmann transport with three-phonon scattering and randomly sampled four-phonon processes, after a fit of force constants to given forces (2 atoms, 11,025 three-phonon q-points): 5.9 min on 16 vCPUs (Intel Xeon).", "Together these used 42 vCPU-hours."]}}